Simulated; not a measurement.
{"formula": "InAlSe2", "space_group": "P-1", "property": "orbital make-up of the electronic states", "method": {"name": "r²SCAN+rVV10, with Löwdin's projections of the states", "program": "our DFT code", "known_error": "In our tests on 61 crystals, our DFT code and VASP agreed within 0.05 eV on a centre and 1 point on a share nine times in ten, but another choice of orbitals often changes a share by 10 to 60% of itself, and typically moves a centre by 0.1 eV, or by 0.3 for an early metal's d and 0.7 for a metal's p."}, "notes": ["Our DFT code projects the states on free atoms' orbitals, made orthogonal by Löwdin's method, and our own script averages over energy, so counts and shares are approximate.", "A shell's centre is the mean energy of the middle 80% of its filled states, over all its element's atoms, and its marks are the means around their 10% and 90% points. Its count includes its share of the bonds, so a formally empty shell has one too.", "Energies are from the valence-band top, and states are counted down to −17 eV. A shell may have gaps between its marks, so its centre is a mean and needn't be a level. Weight in a distant band can pull a mark far out, and the centre too.", "The shares of the highest filled and the lowest empty state are means over any states that are degenerate with them. Those within 0.3 eV can differ, since a flatter band nearby can outweigh that state.", "The rest of the states lies in shells that aren't named, such as most elements' outer s, or in no orbital, as between the atoms.", "These states are calculated without spin–orbit coupling, which would split In 5p and Se 4p."], "caution": "The crystal's structure or ground state is in some doubt; see the notes after the results.", "structure": {"cell": {"a": 6.158, "b": 6.362, "c": 6.974, "alpha": 104.51, "beta": 102.56, "gamma": 118.32}, "sites": [["In", "2i", 0.2139, 0.1929, 0.4006], ["Al", "2i", 0.2534, 0.5153, 0.0002], ["Se", "2i", 0.1461, 0.6483, 0.2987], ["Se", "2i", 0.3254, 0.1712, 0.9962]], "relaxed_in": "r²SCAN+rVV10", "starting_structure": "a calculated one from the Alexandria database"}, "values": {"filled_shells": {"In 5s": {"electrons_per_atom": 1.7, "centre_eV": -3.37, "lower_mark_eV": -6.1, "upper_mark_eV": -0.7}, "In 5p": {"electrons_per_atom": 1.1, "centre_eV": null, "lower_mark_eV": null, "upper_mark_eV": -1.1}, "Al 3p": {"electrons_per_atom": 1.7, "centre_eV": null, "lower_mark_eV": null, "upper_mark_eV": -2.2}, "Se 4p": {"electrons_per_atom": 4.6, "centre_eV": -3.04, "lower_mark_eV": -5.7, "upper_mark_eV": -1.3}}, "shares_within_0.3_eV_of_the_valence_band_top_percent": {"In 5s": 46, "Se 4p": 41, "In 5p": 7, "Al 3p": 2, "the rest": 3}, "shares_within_0.3_eV_of_the_conduction_band_bottom_percent": {"In 5p": 75, "Se 4p": 7, "In 5s": 3, "Al 3p": 2, "the rest": 13}, "shares_of_the_highest_filled_state_percent": {"In 5s": 49, "Se 4p": 43, "In 5p": 4, "Al 3p": 1, "the rest": 3}, "shares_of_the_lowest_empty_state_percent": {"In 5p": 79, "Se 4p": 5, "Al 3p": 3, "the rest": 13}}, "ground_state": {"method": "r²SCAN+rVV10", "program": "our DFT code", "energy_above_hull_meV_per_atom": 62, "magnetic_order": "none"}, "notes_on_the_results": {"notes": ["Part of In 5p lies far down, among the s bands, which pull its lower mark down to −12.3 eV, and can pull its centre too, which comes out at −4.03 eV, so neither is given as a value.", "Part of Al 3p lies far down, among the s bands, which pull its lower mark down to −13.4 eV, and can pull its centre too, which comes out at −6.57 eV, so neither is given as a value.", "The remaining notes are on the crystal's structure and ground state.", "The crystal's relaxation began in space group P1 with 8 atoms in the primitive cell, and ended within 0.03 Å of the higher symmetry of space group P-1.", "The crystal lies 62 meV per atom above another structure of this formula, one from OQMD in space group I4/mcm.", "At its size, the gap in r²SCAN+rVV10 is typically 20 to 40% too narrow, by our tests, and can be under half the real one."]}, "run_times": {"this_property": ["Our DFT code, r²SCAN+rVV10 single point with density of states (8 atoms, 180 k-points, 1,089-point k-mesh for the density of states): 1.8 min on 16 vCPUs (Intel Xeon)."]}}